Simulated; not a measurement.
{"formula": "BaTe4O9", "space_group": "C2/c", "property": "electric field gradients and quadrupole couplings", "method": {"name": "r²SCAN", "program": "dft", "known_error": "In our tests on 74 crystals, 83 quadrupole couplings of various elements lay typically 10% from the measured ones, and within 25% four times in five, though small ones can be far off."}, "notes": ["The gradients are for atoms at rest. Vzz is the tensor's principal value of largest size. A coupling is the size of eQVzz/h, for the isotope's tabulated quadrupole moment Q (Stone, IAEA, INDC(NDS)-0833, 2021). A site's number counts its element's sites in the structure's order.", "Spin–orbit coupling is left out, which can move the gradients at and beside Te. In our tests it moved some heavy elements' by next to nothing, and Bi's in Bi₂Se₃ by over half.", "The remaining notes are on the crystal's structure and ground state.", "The gap in r²SCAN is typically 20 to 30% too narrow, by our tests."], "values": {"sites": {"Ba": {"Vzz_1e21_V_per_m2": -6.19, "asymmetry": 0.51, "isotope": "137Ba", "quadrupole_coupling_size_MHz": 35.3, "highest_NQR_line_MHz": 18.4}, "Te1": {"Vzz_1e21_V_per_m2": -57.1, "asymmetry": 0.54}, "Te2": {"Vzz_1e21_V_per_m2": -57.7, "asymmetry": 0.46}, "Te3": {"Vzz_1e21_V_per_m2": -54.7, "asymmetry": 0.35}, "Te4": {"Vzz_1e21_V_per_m2": -48.5, "asymmetry": 0.31}, "O1": {"Vzz_1e21_V_per_m2": 9.59, "asymmetry": 0.8, "Vzz_axis": "towards a neighbouring Te", "isotope": "17O", "quadrupole_coupling_size_MHz": 5.94, "highest_NQR_line_MHz": 1.62}, "O2": {"Vzz_1e21_V_per_m2": 11.0, "asymmetry": 0.5, "Vzz_axis": "at 13° to its shortest bond (to Te)", "isotope": "17O", "quadrupole_coupling_size_MHz": 6.8, "highest_NQR_line_MHz": 1.95}, "O3": {"Vzz_1e21_V_per_m2": 11.5, "asymmetry": 0.46, "Vzz_axis": "at 16° to its shortest bond (to Te)", "isotope": "17O", "quadrupole_coupling_size_MHz": 7.15, "highest_NQR_line_MHz": 2.07}, "O4": {"Vzz_1e21_V_per_m2": 10.9, "asymmetry": 0.76, "Vzz_axis": "at 18° to its shortest bond (to Te)", "isotope": "17O", "quadrupole_coupling_size_MHz": 6.74, "highest_NQR_line_MHz": 1.85}, "O5": {"Vzz_1e21_V_per_m2": 12.0, "asymmetry": 0.1, "Vzz_axis": "towards a neighbouring Te", "isotope": "17O", "quadrupole_coupling_size_MHz": 7.45, "highest_NQR_line_MHz": 2.23}, "O6": {"Vzz_1e21_V_per_m2": 11.7, "asymmetry": 0.09, "Vzz_axis": "towards a neighbouring Te", "isotope": "17O", "quadrupole_coupling_size_MHz": 7.25, "highest_NQR_line_MHz": 2.17}, "O7": {"Vzz_1e21_V_per_m2": 10.2, "asymmetry": 0.46, "Vzz_axis": "at 20° to its shortest bond (to Te)", "isotope": "17O", "quadrupole_coupling_size_MHz": 6.33, "highest_NQR_line_MHz": 1.83}, "O8": {"Vzz_1e21_V_per_m2": 12.0, "asymmetry": 0.28, "Vzz_axis": "towards a neighbouring Te", "isotope": "17O", "quadrupole_coupling_size_MHz": 7.4, "highest_NQR_line_MHz": 2.19}, "O9": {"Vzz_1e21_V_per_m2": 10.2, "asymmetry": 0.43, "Vzz_axis": "towards a neighbouring Te", "isotope": "17O", "quadrupole_coupling_size_MHz": 6.31, "highest_NQR_line_MHz": 1.83}}}, "structure": {"cell": {"a": 19.693, "b": 4.55, "c": 23.294, "beta": 113.13}, "sites": [["Ba", "8f", 0.2089, 0.2174, 0.1596], ["Te", "8f", 0.0398, 0.323, 0.6528], ["Te", "8f", 0.0831, 0.348, 0.5086], ["Te", "8f", 0.1129, 0.1727, 0.2813], ["Te", "8f", 0.197, 0.0159, 0.4498], ["O", "8f", 0.0064, 0.4975, 0.0566], ["O", "8f", 0.0602, 0.2833, 0.1822], ["O", "8f", 0.0906, 0.2145, 0.746], ["O", "8f", 0.1128, 0.2611, 0.4349], ["O", "8f", 0.1261, 0.2633, 0.6412], ["O", "8f", 0.1361, 0.311, 0.0321], ["O", "8f", 0.1672, 0.0651, 0.8607], ["O", "8f", 0.203, 0.2355, 0.2763], ["O", "8f", 0.2383, 0.1782, 0.551]], "relaxed_in": "r²SCAN", "starting_structure": "a measured one from the Crystallography Open Database"}, "ground_state": {"method": "r²SCAN", "program": "dft", "energy_above_hull_meV_per_atom": 0, "magnetic_order": "none"}, "notes_on_the_results": {"notes": ["By Löwdin's projections, O5's p orbital along the axis of Vzz holds 1.45 electrons, and the two across it 1.78 each on average; O6's p orbital along the axis of Vzz holds 1.45 electrons, and the two across it 1.79 each on average; O8's p orbital along the axis of Vzz holds 1.44 electrons, and the two across it 1.78 each on average. These counts move charge from anions to cations, so they compare only between sites with like neighbours, and to about 0.03 electron. In our tests such counts followed large changes of a gradient, but not always those of about 10%."]}, "run_times": {"this_property": ["r²SCAN single point with electric field gradients (56 atoms, 48 k-points): 38 s on 16 vCPUs (AMD EPYC).", "r²SCAN single point (56 atoms, 48 k-points): 88 s on 16 vCPUs (AMD EPYC).", "Together these used 34 vCPU-minutes."]}}